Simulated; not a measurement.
{"formula": "SrAg2GeSe2S2", "space_group": "C2", "property": "band gap under pressure", "method": {"name": "r²SCAN, from cells of slightly less and more volume with the shape and atoms relaxed, at 0 K", "program": "dft", "known_error": "In our tests of r²SCAN on nine mostly stiff crystals without moments, the gap's dE/d ln V was on average 1.0 eV from the measured one and its dE/dP 7 meV per GPa, though a soft crystal's error per GPa can be many times that."}, "notes": ["The remaining notes are on the crystal's structure and ground state.", "r²SCAN puts Cu's and Ag's filled d levels too high, so such a compound's gap is typically 0.6 to 1.1 eV too narrow, and can close."], "structure": {"cell": {"a": 9.844, "b": 7.836, "c": 6.949, "beta": 133.79}, "sites": [["Ag", "2a", 0, 0, 0], ["Ag", "2a", 0, 0.3831, 0], ["Sr", "2b", 0, 0.6767, 0.5], ["Ge", "2b", 0, 0.1652, 0.5], ["Se", "4c", 0.1954, 0.3387, 0.885], ["S", "4c", 0.1822, 0.0056, 0.4912]], "relaxed_in": "r²SCAN", "starting_structure": "a calculated one from the Open Quantum Materials Database"}, "values": {"gap_slope_with_pressure_meV_per_GPa": -36.1, "gap_slope_with_log_volume_eV": 1.36, "least_direct_gap_slope_with_log_volume_eV": 2.27, "hydrostatic_bulk_modulus_GPa": 37.8}, "ground_state": {"method": "r²SCAN", "program": "dft", "energy_above_hull_meV_per_atom": 8, "band_gap_eV": 0.62, "magnetic_order": "none"}, "notes_on_the_results": {"notes": ["With 2% less and more volume (steps of 0.02 in ln V), and the shape and atoms relaxed, the pressure changes by +0.81 and −0.70 GPa, which is a bulk modulus of 37.8 GPa. Each 1% of volume changes a by 0.37%, b by 0.41% and c by 0.02%, and the angles too.", "The r²SCAN gap changes by −24 meV when squeezed and by +30 meV when stretched, so dE/d ln V is 1.36 eV and dE/dP is −36.1 meV per GPa.", "The least direct gap changes by −44 meV when squeezed and by +47 meV when stretched, so its dE/d ln V is 2.27 eV and its dE/dP is −60.2 meV per GPa."]}, "run_times": {"this_property": ["r²SCAN relaxation in a fixed cell, 7 runs (8 atoms, 192 k-points): from 16 s (3 steps) to 31 s (5 steps) on 16 vCPUs (AMD EPYC), summing to 2.6 min.", "r²SCAN single point with band energies, 3 runs (8 atoms, 5×5×5 k-mesh, bands at 59 k-points): 24 to 29 s each on 4 vCPUs (AMD EPYC), summing to 82 s.", "Together these used 47 vCPU-minutes."]}}